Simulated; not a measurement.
{"material": "Pt(111) on Ti-ended Ti₂AlC(0001) (211 MAX structure)", "family": "metal films on ceramics with which they would react", "design": {"metal": "Pt(111)", "substrate": "Ti2AlC(0001):Ti"}, "interface": "Pt(111) on Ti-ended Ti₂AlC(0001) (211 MAX structure)", "metal_structure": "fcc", "model": "A clean film on a clean face, at 0 K. It is strained to a common cell with at least six of its atoms to a layer, and never to a smaller one or a multiple of that, even where the two lattices match, so it usually meets the face at many different sites. The work of adhesion is the work to part them, or twice the metal's surface energy if that is less. The contact angle follows from it by the Young–Dupré equation.", "method": "r²SCAN+rVV10 with PAW at 450 eV, in the DFT code. The learned potential PET-MAD searched for the face's reconstruction and the film's placing, and DFT relaxed the lowest that it found, with the ceramic's lower half held and the film's outer layers rigid. There is no dipole correction. Each material's crystal and surface energy, and an insulator's band edges, were calculated once beforehand, and aren't among this design's timed runs.", "check_against_measurements": {"summary": "This method failed its check. On 45 pairs that would react, changes in the work of adhesion were 1.3 J/m² from those of liquid drops, mostly read at second hand, where 0.45 was allowed and predicting none gives 0.94. Under half of the large changes had the right sign. The drops' works were divided by 0.78, for temperature. A real drop lies on the products of its reaction, while this film lies on the unreacted crystal. The angle was not scored, and the height and any barrier are unchecked.", "properties": {}}, "warnings": ["This face's ending names its highest atoms, or an ionic crystal's highest cation, which needn't make up its whole outer plane."], "caution": "Some of these results are doubtful; see the notes after them.", "work_of_adhesion_J_per_m2": 4.2, "work_to_part_J_per_m2": 6.28, "work_to_part_before_sides_relax_J_per_m2": 6.43, "work_to_part_by_PET_MAD_J_per_m2": 5.47, "contact_angle_degrees": 0, "metal_surface_energy_J_per_m2": 2.1, "ceramic_surface_energy_mean_of_both_faces_J_per_m2": 2.33, "first_layer_above_highest_ceramic_atom_angstrom": 2.22, "first_layer_to_nearest_ceramic_atom": {"Pt–Al": {"least_angstrom": 6.89, "mean_angstrom": 6.93}, "Pt–Ti": {"least_angstrom": 2.47, "mean_angstrom": 2.54}, "Pt–C": {"least_angstrom": 3.38, "mean_angstrom": 3.58}}, "in_the_top_angstrom_of_a_cell_of_the_bare_face": "1 Ti", "area_angstrom2": 56.4, "film_principal_strains": [-0.0312, -0.0312], "angle_as_laid_between_film_shortest_in_plane_bond_and_face_shortest_repeat_degrees": 19.1, "k_mesh": [4, 4, 1], "crystals": ["Ti₂AlC is indexed in P63/mmc, with a = 3.049 Å, c = 13.687 Å, as DFT relaxed it. It started from the Materials Project's entry mp-12990, which PET-MAD relaxed first."], "structure_relaxed_by_PET_MAD": {"cell_angstrom": [[1.525, -7.923, 0.0], [7.624, -2.641, 0.0], [0.0, 0.0, 31.827]], "elements": ["Al", "Al", "Al", "Al", "Al", "Al", "Al", "Ti", "Ti", "Ti", "Ti", "Ti", "Ti", "Ti", "C", "C", "C", "C", "C", "C", "C", "Ti", "Ti", "Ti", "Ti", "Ti", "Ti", "Ti", "Al", "Al", "Al", "Al", "Al", "Al", "Al", "Ti", "Ti", "Ti", "Ti", "Ti", "Ti", "Ti", "C", "C", "C", "C", "C", "C", "C", "Ti", "Ti", "Ti", "Ti", "Ti", "Ti", "Ti", "Pt", "Pt", "Pt", "Pt", "Pt", "Pt", "Pt", "Pt", "Pt", "Pt", "Pt", "Pt", "Pt", "Pt", "Pt", "Pt", "Pt", "Pt", "Pt", "Pt", "Pt", "Pt", "Pt", "Pt", "Pt", "Pt", "Pt", "Pt", "Pt", "Pt", "Pt", "Pt", "Pt", "Pt", "Pt", "Pt"], "positions_angstrom": [[4.574, -6.162, 5.5], [1.524, -6.162, 5.5], [3.049, -3.521, 5.5], [7.623, -6.162, 5.5], [1.524, -0.88, 5.5], [6.098, -3.521, 5.5], [6.098, -8.803, 5.5], [6.098, -7.042, 7.73], [3.049, -7.042, 7.73], [4.574, -4.402, 7.73], [1.524, -4.402, 7.73], [3.049, -1.761, 7.73], [7.623, -4.402, 7.73], [7.623, -9.683, 7.73], [7.623, -7.923, 8.892], [4.574, -7.923, 8.892], [6.098, -5.282, 8.892], [3.049, -5.282, 8.892], [4.574, -2.641, 8.892], [1.524, -2.641, 8.892], [7.623, -2.641, 8.892], [4.574, -6.162, 10.03], [1.525, -6.162, 10.03], [3.049, -3.521, 10.03], [7.624, -6.162, 10.03], [1.525, -0.88, 10.03], [6.099, -3.521, 10.03], [6.099, -8.803, 10.03], [6.098, -7.046, 12.303], [3.046, -7.046, 12.306], [4.566, -4.392, 12.309], [1.533, -4.399, 12.309], [3.047, -1.768, 12.311], [7.62, -4.399, 12.306], [7.621, -9.68, 12.307], [4.569, -6.168, 14.574], [1.536, -6.168, 14.57], [3.055, -3.524, 14.603], [7.631, -6.167, 14.576], [1.513, -0.895, 14.574], [6.09, -3.509, 14.574], [6.099, -8.809, 14.582], [7.63, -7.915, 15.717], [4.568, -7.935, 15.716], [6.093, -5.288, 15.694], [3.08, -5.291, 15.755], [4.561, -2.619, 15.777], [1.518, -2.667, 15.765], [9.137, -10.572, 15.731], [6.084, -7.039, 16.89], [3.04, -7.062, 16.897], [4.641, -4.378, 16.907], [1.542, -4.472, 16.904], [2.995, -1.732, 16.903], [7.602, -4.422, 16.891], [7.64, -9.652, 16.906], [13.004, -15.201, 19.267], [10.494, -14.248, 19.265], [15.593, -16.069, 19.066], [12.588, -12.562, 19.338], [10.074, -11.613, 19.109], [15.097, -13.492, 19.122], [13.594, -17.814, 19.092], [10.973, -16.919, 19.06], [16.104, -18.721, 19.098], [14.08, -16.364, 21.639], [11.52, -15.488, 21.681], [16.609, -17.236, 21.641], [13.586, -13.726, 21.701], [11.023, -12.821, 21.699], [16.12, -14.593, 21.622], [14.595, -18.987, 21.666], [12.039, -18.108, 21.622], [17.131, -19.887, 21.622], [15.103, -17.523, 24.06], [12.562, -16.642, 24.06], [10.021, -15.762, 24.06], [14.595, -14.882, 24.06], [12.054, -14.002, 24.06], [9.512, -13.121, 24.06], [14.086, -12.241, 24.06], [11.545, -11.361, 24.06], [9.004, -10.48, 24.06], [13.07, -15.175, 26.327], [10.529, -14.295, 26.327], [15.611, -16.056, 26.327], [12.562, -12.534, 26.327], [10.021, -11.654, 26.327], [15.103, -13.415, 26.327], [13.578, -17.816, 26.327], [11.037, -16.936, 26.327], [16.119, -18.696, 26.327]]}, "structure_relaxed_by_DFT": {"cell_angstrom": [[1.525, -7.923, 0.0], [7.624, -2.641, 0.0], [0.0, 0.0, 31.827]], "elements": ["Al", "Al", "Al", "Al", "Al", "Al", "Al", "Ti", "Ti", "Ti", "Ti", "Ti", "Ti", "Ti", "C", "C", "C", "C", "C", "C", "C", "Ti", "Ti", "Ti", "Ti", "Ti", "Ti", "Ti", "Al", "Al", "Al", "Al", "Al", "Al", "Al", "Ti", "Ti", "Ti", "Ti", "Ti", "Ti", "Ti", "C", "C", "C", "C", "C", "C", "C", "Ti", "Ti", "Ti", "Ti", "Ti", "Ti", "Ti", "Pt", "Pt", "Pt", "Pt", "Pt", "Pt", "Pt", "Pt", "Pt", "Pt", "Pt", "Pt", "Pt", "Pt", "Pt", "Pt", "Pt", "Pt", "Pt", "Pt", "Pt", "Pt", "Pt", "Pt", "Pt", "Pt", "Pt", "Pt", "Pt", "Pt", "Pt", "Pt", "Pt", "Pt", "Pt", "Pt"], "positions_angstrom": [[4.574, -6.162, 5.5], [1.524, -6.162, 5.5], [3.049, -3.521, 5.5], [7.623, -6.162, 5.5], [1.524, -0.88, 5.5], [6.098, -3.521, 5.5], [6.098, -8.803, 5.5], [6.098, -7.042, 7.73], [3.049, -7.042, 7.73], [4.574, -4.402, 7.73], [1.524, -4.402, 7.73], [3.049, -1.761, 7.73], [7.623, -4.402, 7.73], [7.623, -9.683, 7.73], [7.623, -7.923, 8.892], [4.574, -7.923, 8.892], [6.098, -5.282, 8.892], [3.049, -5.282, 8.892], [4.574, -2.641, 8.892], [1.524, -2.641, 8.892], [7.623, -2.641, 8.892], [4.574, -6.162, 10.03], [1.525, -6.162, 10.03], [3.049, -3.521, 10.03], [7.624, -6.162, 10.03], [1.525, -0.88, 10.03], [6.099, -3.521, 10.03], [6.099, -8.803, 10.03], [6.1, -7.045, 12.311], [3.048, -7.049, 12.311], [4.564, -4.393, 12.317], [1.538, -4.398, 12.318], [3.047, -1.77, 12.321], [7.62, -4.398, 12.313], [7.625, -9.679, 12.313], [4.568, -6.165, 14.576], [1.536, -6.167, 14.572], [3.052, -3.521, 14.617], [7.635, -6.164, 14.582], [1.514, -0.892, 14.58], [6.092, -3.508, 14.576], [6.098, -8.81, 14.587], [7.628, -7.918, 15.709], [4.57, -7.925, 15.709], [6.101, -5.286, 15.69], [3.078, -5.285, 15.75], [4.562, -2.622, 15.773], [1.518, -2.661, 15.765], [9.142, -10.569, 15.73], [6.088, -7.038, 16.877], [3.04, -7.058, 16.889], [4.648, -4.381, 16.907], [1.539, -4.478, 16.912], [2.991, -1.719, 16.923], [7.603, -4.412, 16.893], [7.639, -9.657, 16.894], [13.011, -15.211, 19.229], [10.508, -14.25, 19.245], [15.592, -16.073, 19.05], [12.609, -12.57, 19.333], [10.084, -11.63, 19.101], [15.114, -13.494, 19.102], [13.608, -17.836, 19.064], [10.995, -16.935, 19.06], [16.129, -18.718, 19.065], [14.084, -16.364, 21.571], [11.52, -15.487, 21.623], [16.611, -17.238, 21.581], [13.593, -13.736, 21.643], [11.031, -12.821, 21.644], [16.128, -14.6, 21.567], [14.601, -18.986, 21.609], [12.047, -18.107, 21.57], [17.132, -19.89, 21.568], [15.09, -17.52, 23.964], [12.548, -16.64, 23.964], [10.007, -15.76, 23.964], [14.581, -14.88, 23.964], [12.04, -13.999, 23.964], [9.499, -13.119, 23.964], [14.073, -12.239, 23.964], [11.532, -11.358, 23.964], [8.991, -10.478, 23.964], [13.057, -15.173, 26.231], [10.516, -14.293, 26.231], [15.598, -16.053, 26.231], [12.548, -12.532, 26.231], [10.007, -11.652, 26.231], [15.09, -13.412, 26.231], [13.565, -17.814, 26.231], [11.024, -16.934, 26.231], [16.106, -18.694, 26.231]]}, "work_of_adhesion_is_capped": "The calculated work to part is larger than the metal's own work of cohesion, so the work of adhesion is the latter. The work to part is the interface's, and a margin of under about 0.1 J/m² doesn't settle which would break first.", "notes_on_the_results": {"known_limit": "The work to part is the strained film's, while the metal's surface energy is the unstrained one. The contact angle, the cap on the work of adhesion and any interface energy therefore mix the two, and may be biased where the strain changes the film's area by over 5%, as it does in this cell. The size of that bias wasn't calculated. ", "warnings": ["By PET-MAD's energies of known phases, these two would react, by 0.58 eV an atom. This is their contact before any new phase has grown."]}, "run_times": ["search of a film's placings with PET-MAD (92 atoms): 38 s on 16 vCPUs (AMD EPYC).", "r²SCAN+rVV10 relaxation of a slab, 5 runs (36 to 92 atoms): 23 to 243 s each on 16 vCPUs (AMD EPYC)."]}